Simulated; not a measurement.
{"formula": "SrSnO3", "space_group": "R-3", "property": "dielectric response", "method": {"name": "r²SCAN perturbation theory, at 0 K", "program": "dft", "known_error": "In our tests against measurements, in r²SCAN, electronic permittivities of main-group and closed-shell compounds were typically 4% too high (65 crystals), and static ones under 20 were 4% off (85, mostly measured at room temperature)."}, "notes": ["The indices and the reflectance, at normal incidence, hold well below the gap and above the vibrations, and the polarisability is by Clausius and Mossotti's relation. A single permittivity is a mean over directions, and the single index and the reflectance follow from the mean electronic permittivity. The principal indices are listed lowest first, and the birefringence is their spread.", "Tensors have x along a and y in the plane of a and b, and a Born tensor is that of the atom at its site's listed position, with a row for each direction of the field.", "The listed frequencies are harmonic, at Γ and transverse, with each degenerate set given once. Stability away from Γ wasn't calculated.", "The values leave out spin–orbit coupling.", "The remaining notes are on the crystal's structure and ground state.", "The gap in r²SCAN is typically 20 to 30% too narrow, by our tests."], "values": {"static_permittivity": 10.3, "electronic_permittivity": 3.55, "ionic_permittivity": 6.78, "refractive_index": 1.88, "principal_refractive_indices": [1.829, 1.91, 1.91], "birefringence": 0.082, "reflectance_below_the_gap": 0.094, "electronic_polarisability_Å3_per_formula_unit": 8.06, "static_permittivity_tensor": [[10.3, 0, 0], [0, 10.3, 0], [0, 0, 10.3]], "electronic_permittivity_tensor": [[3.65, 0, 0], [0, 3.65, 0], [0, 0, 3.34]], "born_charges_e": [{"site": "Sr", "mean": 2.55, "tensor": [[2.48, 0.04, 0], [-0.04, 2.48, 0], [0, 0, 2.69]]}, {"site": "Sn", "mean": 3.79, "tensor": [[4.12, -0.03, 0], [0.03, 4.12, 0], [0, 0, 3.12]]}, {"site": "O", "mean": -2.11, "tensor": [[-2.31, -0.28, 0.29], [-0.28, -2.09, -0.19], [0.34, -0.26, -1.94]]}], "infrared_active_frequencies_cm-1": [150, 157, 288, 306, 423, 453, 489, 591], "permittivity_that_each_adds": [0.82, 1.53, 1.86, 0.01, 1.44, 0.76, 0.35, 0.02], "other_optical_frequencies_cm-1": [134, 162, 169, 227, 265, 280, 404, 528, 583, 618], "highest_polar_longitudinal_frequency_cm-1": 624}, "measured": ["Measured on SrSnO3 (Pnma): static permittivity 12 (ceramic).", "Measured on SrSnO3 (perovskite, Pnma): static permittivity 18 (ceramic, 293 K, at 1 MHz)."], "structure": {"cell": {"a": 5.609, "c": 16.193}, "sites": [["Sr", "6c", 0, 0, 0.1337], ["Sn", "6c", 0, 0, 0.3421], ["O", "18f", 0.0144, 0.402, 0.9272]], "relaxed_in": "r²SCAN", "starting_structure": "a calculated one from the Open Quantum Materials Database"}, "ground_state": {"method": "r²SCAN", "program": "dft", "energy_above_hull_meV_per_atom": 64, "magnetic_order": "none"}, "notes_on_the_results": {"notes": ["Of the 6.78 that the ions add to the mean permittivity, 1.86 comes from the vibration at 288 cm⁻¹ (kinetic energy 89% O and 11% Sn), 1.53 from that at 157 cm⁻¹ (57% Sr, 29% O and 14% Sn) and 1.44 from that at 423 cm⁻¹ (91% O). The lowest vibration that adds 0.1 or more is at 150 cm⁻¹ (64% Sr and 31% Sn), and adds 0.82. The polar vibrations' mean frequency, weighted by what each adds and taken over inverse squares, is 225 cm⁻¹.", "The lowest optical vibration's kinetic energy is 82% Sr and 16% Sn, and the highest one's 100% O.", "The structure's symmetry forbids piezoelectricity.", "The remaining notes are on the crystal's structure and ground state.", "The crystal lies 64 meV per atom above another structure of this formula, a measured one (COD 9014162) in space group Pnma."]}, "run_times": {"this_property": ["r²SCAN DFPT Γ-point phonons, permittivity and Born charges with their ground state (10 atoms, 4×4×4 k-mesh, further k-points of its own for the field's response): 26 s on 16 vCPUs (Intel Xeon)."]}}